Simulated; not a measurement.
{"formula": "Zn2CoTa2O8", "space_group": "C2/c", "property": "dielectric response", "method": {"name": "r²SCAN+U (U = 2.3 eV on Co) finite displacements for the vibrations and the Born charges, by forces and Berry phases, and HSE06 perturbation theory for the electronic permittivity, at 0 K, in its magnetic order", "program": "dft", "known_error": "In our tests of this method on magnetic insulators in which HSE06 gave a value, most of them with a U, the electronic permittivity was typically 5% from the measured one (12 crystals, whose mean errors reached 10%), and the static one typically 7% (15, many measured at room temperature, whose mean errors reached 21%)."}, "notes": ["Perturbation theory here doesn't take r²SCAN with spin, so the electronic permittivity is HSE06's, on the same structure.", "The indices and the reflectance, at normal incidence, hold well below the gap and above the vibrations, and the polarisability is by Clausius and Mossotti's relation. A single permittivity is a mean over directions, and the single index and the reflectance follow from the mean electronic permittivity. The principal indices are listed lowest first, and the birefringence is their spread.", "Tensors have x along a and y in the plane of a and b, and a Born tensor is that of the atom at its site's listed position, with a row for each direction of the field. An element's sites are numbered in the structure's order.", "The listed frequencies are harmonic, at Γ and transverse, with each degenerate set given once. Stability away from Γ wasn't calculated.", "The values leave out spin–orbit coupling.", "The remaining notes are on the crystal's structure and ground state.", "In our tests on oxides, the gap in r²SCAN with a U missed measured ones by 0.5 eV on average, and was about as often too wide as too narrow.", "r²SCAN+U can choose the wrong magnetic order, or give one to a crystal that really has none."], "caution": "The crystal's structure or ground state is in some doubt; see the notes after the results.", "structure": {"cell": {"a": 19.023, "b": 5.884, "c": 5.216, "beta": 90.1}, "sites": [["Zn", "8f", 0.2197, 0.1536, 0.2643], ["Co", "4e", 0, 0.1431, 0.25], ["Ta", "8f", 0.1145, 0.3401, 0.7622], ["O", "8f", 0.0583, 0.1244, 0.9111], ["O", "8f", 0.0691, 0.3862, 0.4259], ["O", "8f", 0.1793, 0.398, 0.0611], ["O", "8f", 0.1929, 0.1459, 0.6339]], "relaxed_in": "r²SCAN+U (U = 2.3 eV on Co)", "starting_structure": "a calculated one from the Materials Project"}, "values": {"static_permittivity": 17.6, "electronic_permittivity": 4.25, "ionic_permittivity": 13.4, "refractive_index": 2.06, "principal_refractive_indices": [2.03, 2.057, 2.098], "birefringence": 0.068, "reflectance_below_the_gap": 0.12, "electronic_polarisability_Å3_per_formula_unit": 18.1, "static_permittivity_tensor": [[21.0, 0, -3.8], [0, 13.7, 0], [-3.8, 0, 18.1]], "electronic_permittivity_tensor": [[4.15, 0, -0.08], [0, 4.23, 0], [-0.08, 0, 4.37]], "born_charges_e": [{"site": "Zn", "mean": 2.34, "tensor": [[2.33, 0, 0.07], [-0.09, 2.38, 0.12], [0.02, -0.22, 2.33]]}, {"site": "Co", "mean": 2.66, "tensor": [[2.99, 0, -0.01], [0, 2.62, 0], [-0.02, 0, 2.37]]}, {"site": "Ta", "mean": 5.85, "tensor": [[5.31, 0.09, -0.29], [-0.29, 5.65, -0.28], [-0.31, 0.24, 6.59]]}, {"site": "O1", "mean": -2.26, "tensor": [[-2.37, -1.25, 0.79], [-1.22, -2.6, 0.63], [0.74, 0.52, -1.81]]}, {"site": "O2", "mean": -2.47, "tensor": [[-1.8, -0.61, -0.48], [-0.48, -2.29, 0.8], [-0.54, 0.84, -3.32]]}, {"site": "O3", "mean": -2.48, "tensor": [[-2.4, 0.37, -0.53], [0.44, -2.1, -0.43], [-0.49, -0.55, -2.93]]}, {"site": "O4", "mean": -2.32, "tensor": [[-2.56, 0.69, 0.45], [0.96, -2.34, -0.35], [0.58, -0.26, -2.04]]}], "infrared_active_frequencies_cm-1": [78, 110, 113, 117, 160, 164, 169, 170, 188, 208, 221, 229, 234, 245, 268, 283, 290, 314, 319, 333, 385, 391, 414, 435, 477, 486, 506, 526, 526, 578, 622, 635, 635, 658, 786, 798], "permittivity_that_each_adds": [0.36, 0.75, 0.44, 0.02, 0.0, 0.0, 0.12, 2.54, 0.01, 0.05, 0.07, 1.14, 0.45, 0.96, 0.93, 0.02, 0.24, 0.35, 1.12, 0.36, 0.36, 0.48, 0.48, 0.29, 0.22, 0.55, 0.17, 0.08, 0.15, 0.03, 0.0, 0.36, 0.01, 0.14, 0.05, 0.07], "other_optical_frequencies_cm-1": [65, 68, 98, 103, 123, 130, 143, 149, 163, 164, 190, 192, 220, 225, 248, 263, 273, 283, 283, 295, 307, 340, 341, 393, 393, 413, 450, 498, 507, 519, 538, 539, 549, 607, 631, 671, 724, 808, 857], "highest_polar_longitudinal_frequency_cm-1": 847}, "ground_state": {"method": "r²SCAN+U", "program": "dft", "energy_above_hull_meV_per_atom": 12, "magnetic_order": "ferromagnetic", "kind_of_order_is_decided_in_this_method": false}, "notes_on_the_results": {"notes": ["Of the 13.4 that the ions add to the mean permittivity, 2.54 comes from the vibration at 170 cm⁻¹ (kinetic energy 26% O, 25% Co, 25% Ta and 24% Zn), 1.14 from that at 229 cm⁻¹ (60% Zn and 30% O) and 1.12 from that at 319 cm⁻¹ (74% O and 18% Co). The lowest vibration that adds 0.1 or more is at 78 cm⁻¹ (48% Zn and 46% Ta), and adds 0.36. The polar vibrations' mean frequency, weighted by what each adds and taken over inverse squares, is 196 cm⁻¹.", "The lowest optical vibration's kinetic energy is 68% Ta, 16% Zn and 15% O, and the highest one's 95% O.", "The structure's symmetry forbids piezoelectricity.", "For comparison, the crystal was relaxed again and calculated wholly in PBEsol, with a U of 3.32 eV on Co. Its volume there is 0.7% smaller. Its gap on the k-mesh is then 2.83 eV. That gives a mean electronic permittivity of 5.08 and a static one of 19.0, with the lowest vibration at 63 cm⁻¹. That relaxation, and any run in PBEsol with phonons or Berry phases, count in this record's times, but not in its values.", "The remaining notes are on the crystal's structure and ground state.", "The magnetic order is undecided, since the lowest states are too close to rank with confidence.", "The gap depends on the order: in r²SCAN+U and on the same k-points, another state, with opposed spins and no net moment, has a gap that is 0.10 eV wider."]}, "run_times": {"this_property": ["r²SCAN+U finite-difference Γ-point phonons with their ground state (26 atoms, 36 k-points, spin-polarised): 18 min on 16 vCPUs (Intel Xeon).", "r²SCAN+U single point with Berry-phase polarisation, 40 runs (26 atoms, 80 k-points, spin-polarised): 23 s to 2.2 min each on 16 vCPUs, summing to 47 min.", "HSE06 single point (26 atoms, 15 k-points, spin-polarised): 4.9 min on 16 vCPUs (Intel Xeon).", "HSE06 DFPT permittivity and Born charges with their ground state (26 atoms, 15 k-points, further k-points of its own for the field's response, spin-polarised): 4.9 min on 32 vCPUs (Intel Xeon).", "PBEsol+U single point, 2 runs (26 atoms, 36 k-points, spin-polarised): 16 to 25 s each on 4 vCPUs.", "PBEsol+U single point (26 atoms, 128 k-points, spin-polarised): 12 s on 16 vCPUs (AMD EPYC).", "PBEsol+U search for the lowest filling of the orbitals (26 atoms, 15 k-points, spin-polarised, light settings): 2.6 min on 4 vCPUs (Intel Xeon).", "PBEsol+U relaxation (26 atoms, 36 k-points, spin-polarised, 7 steps): 15 s on 16 vCPUs (AMD EPYC).", "PBEsol+U single point with band energies, 2 runs (26 atoms, 128 k-points, spin-polarised): 31 s (bands at 22 k-points) and 38 s (bands at 62 k-points) on 16 vCPUs (Intel Xeon).", "PBEsol+U DFPT Γ-point phonons, permittivity and Born charges with their ground state (26 atoms, 60 k-points, 72-point k-mesh for the field's response in a reduced basis, spin-polarised): 72 min on 16 vCPUs (Intel Xeon).", "Together these used 41 vCPU-hours."]}}